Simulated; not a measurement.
{"formula": "TlRhNpSe3", "space_group": "Cmcm", "property": "band gap", "method": {"name": "HSE06, without phonons or spin–orbit coupling", "program": "dft", "known_error": "In our tests HSE06 left no gap in two magnets that are measured to have one of about 1 eV or more."}, "notes": ["The calculation keeps the crystal's symmetry, so it could miss a gap that needs orbitals or charges to order, or atoms to pair.", "The remaining notes are on the crystal's structure and ground state.", "A partly filled 5f shell has several states in r²SCAN, and a calculation can end in one that is up to 0.1 eV per atom above the lowest, with another gap and another ranking of the magnetic orders.", "The ground state's moments on neptunium are the spins alone, without the orbital moments that spin–orbit coupling brings. The real moments on neptunium, and their order, may be quite different, or they may vanish.", "r²SCAN puts the filled 5f levels of neptunium too high and the empty ones too low, which can close a gap.", "r²SCAN+rVV10 can give a metal moments that are too large, or that the real one lacks, and can choose the wrong order."], "caution": "Some of these results are doubtful; see the notes after them.", "structure": {"cell": {"a": 3.912, "b": 13.996, "c": 10.941}, "sites": [["Tl", "4c", 0, 0.2513, 0.25], ["Rh", "4c", 0, 0.5623, 0.25], ["Np", "4a", 0, 0, 0], ["Se", "4c", 0, 0.9557, 0.25], ["Se", "8f", 0, 0.3592, 0.5448]], "relaxed_in": "r²SCAN+rVV10", "starting_structure": "a calculated one from the Alexandria database"}, "values": {"band_gap_eV": 0.0}, "ground_state": {"method": "r²SCAN+rVV10", "program": "dft", "energy_above_hull_meV_per_atom": 125, "band_gap_eV": 0.0, "band_gap_with_spin_orbit_eV": 0.0, "magnetic_order": "antiferromagnetic"}, "notes_on_the_results": {"notes": ["HSE06's state is the lower of two that were found with the d or f orbitals filled differently, by 3 meV per atom."]}, "run_times": {"this_property": ["HSE06 single point with band energies (12 atoms, 60 k-points, bands at 12 k-points, spin-polarised): 29 min on 16 vCPUs (Intel Xeon).", "HSE06 single point with band energies, 2 runs (12 atoms, 60 k-points, bands at 12 k-points, spin-polarised): 16 to 48 min each on 32 vCPUs (Intel Xeon).", "PBEsol+U single point, 3 runs (12 atoms, 15 k-points, spin-polarised): 16 to 59 s each on 4 vCPUs, summing to 1.7 min.", "PBEsol+U search for the lowest filling of the orbitals (12 atoms, 15 k-points, spin-polarised, light settings): 94 s on 4 vCPUs (Intel Xeon).", "HSE06 single point with band energies, with its SCF unconverged, 2 runs (12 atoms, 60 k-points, bands at 12 k-points, spin-polarised): 2.8 to 5.0 min each on 32 vCPUs (Intel Xeon).", "Together these used 47 vCPU-hours."]}}